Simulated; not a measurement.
{"formula": "MgHg3Se4", "space_group": "P-43m", "property": "electronic permittivity and Born charges", "method": {"name": "HSE06 perturbation theory, with the ions held, on the structure from r²SCAN+rVV10", "program": "dft", "known_error": "In our tests of HSE06 on 19 crystals without moments, the electronic permittivity was typically 2% from the measured one, and at worst 35% too low."}, "notes": ["The structure's stability wasn't tested in HSE06.", "The remaining notes are on the crystal's structure and ground state.", "The ground state's two gaps alone don't show whether spin–orbit coupling has inverted the bands."], "caution": "Some of these results are doubtful; see the notes after them.", "values": {"electronic_permittivity": null, "refractive_index": null, "principal_refractive_indices": null, "birefringence": null, "reflectance_below_the_gap": null, "electronic_polarisability_Å3_per_formula_unit": null, "electronic_permittivity_tensor": null, "born_charges_e": null}, "structure": {"cell": {"a": 6.089}, "sites": [["Mg", "1a", 0, 0, 0], ["Hg", "3c", 0, 0.5, 0.5], ["Se", "4e", 0.2437, 0.2437, 0.2437]], "relaxed_in": "r²SCAN+rVV10", "starting_structure": "a calculated one, made by putting other elements into a structure from the Materials Project or the Crystallography Open Database and relaxing it with the learned potential PET-OMat"}, "ground_state": {"method": "r²SCAN+rVV10", "program": "dft", "energy_above_hull_meV_per_atom": 37, "magnetic_order": "none"}, "notes_on_the_results": {"notes": ["The numbers that follow are only as calculated, and are too unsure to count as results. The response to a field didn't converge with the k-points of our usual mesh, nor with those of a finer one. The DFT code puts the error of ε∞ at 1.8.", "Electronic permittivity ε∞, with the ions held: 8.02. Well below the gap and above the vibrations, the mean gives a refractive index of 2.831.", "Born charges in e, as means over directions: Mg +1.77, Hg +2.80, Se −2.54 (principal values −2.68, −2.68 and −2.27).", "Where the gap without exact exchange is narrow or closed, as it is here, HSE06's electronic permittivity can be far off.", "Spin–orbit coupling may invert the bands, and these values, which leave it out, could then be far off.", "The remaining notes are on the crystal's structure and ground state.", "In r²SCAN+rVV10, a gap as narrow as this crystal's is often half the real one, or less."]}, "run_times": {"this_property": ["HSE06 single point (8 atoms, 32 k-points): 17 s on 16 vCPUs (AMD EPYC).", "HSE06 DFPT permittivity and Born charges with their ground state (8 atoms, 32 k-points): 6.8 min on 16 vCPUs (AMD EPYC).", "HSE06 DFPT permittivity and Born charges with their ground state (8 atoms, 128 k-points, 360-point k-mesh for the field's response in a reduced basis, 3×3×3 k-mesh for the exact exchange in that response): 13 min on 32 vCPUs (AMD EPYC).", "Together these used 8.7 vCPU-hours."]}}